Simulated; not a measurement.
{"formula": "LaZn2Ge2", "space_group": "P4/nmm", "property": "Bader charges", "method": {"name": "r²SCAN, with Bader's analysis of the density", "program": "our DFT code", "known_error": "In our tests on over 100 crystals, our DFT code's and VASP's mean charges of an element differed by 0.01 e in the median, and by about 0.3 e at most, in perchlorates, where our DFT code's match a calculation with all the electrons."}, "notes": ["Sites are numbered by element in the order of the structure's list, and are given only where an element's atoms differ by 0.05 e or more.", "A Bader charge is not an oxidation state: in a salt it's usually smaller, and in an alloy it also counts how the atoms share the space.", "Our own script averages the atoms' charges, and gives any maximum of the density on a bond between two like atoms of a non-metal or metalloid to those atoms.", "Electrons between the atoms, as in an electride, count as an atom's unless the density has a maximum there."], "caution": "The crystal's structure or ground state is in some doubt; see the notes after the results.", "values": {"mean_charges_e": {"La": 1.54, "Zn": 0.04, "Ge": -0.81}, "charges_of_unlike_sites_e": {"Ge1": -0.69, "Ge2": -0.94}, "mean_basin_volumes_Å3": {"La": 22.9, "Zn": 15.7, "Ge": 22.6}}, "structure": {"origin_choice": 2, "cell": {"a": 4.467, "c": 9.967}, "sites": [["La", "2c", 0.25, 0.25, 0.2551], ["Zn", "2a", 0.75, 0.25, 0], ["Zn", "2c", 0.25, 0.25, 0.6233], ["Ge", "2b", 0.75, 0.25, 0.5], ["Ge", "2c", 0.25, 0.25, 0.8681]], "relaxed_in": "r²SCAN", "starting_structure": "a calculated one from the Alexandria database"}, "ground_state": {"method": "r²SCAN", "program": "our DFT code", "energy_above_hull_meV_per_atom": 28, "magnetic_order": "none"}, "notes_on_the_results": {"notes": ["The remaining notes are on the crystal's structure and ground state.", "Another structure of this formula, one from Alexandria in space group I4/mmm, lies 6 meV per atom below the crystal."]}, "run_times": {"this_property": ["Our DFT code, r²SCAN single point with Bader charges (10 atoms, 432 k-points): 26 s on 4 vCPUs (AMD EPYC)."]}}